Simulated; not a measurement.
{"fragment": "H2", "formula": "H2", "covered_by": "P*, 6 in the cell, or 6.2 a nm²", "face": "CsCl-type RuSi(110)", "about": "Part of a network of reactions for the thermal atomic layer deposition of RuSi on itself. The slab was cut from the crystal at rev-vdW-DF2's lattice (a = 2.931 Å), and is 6.3 Å thick, with its lowest 50% of atoms held and Ru and Si outermost. In rev-vdW-DF2 it had the lowest surface energy of 8 endings of 5 low-index faces that aren't polar, each in its smallest cell, at chemical potentials midway between those of the film's equilibria with its two neighbouring solids. In rev-vdW-DF2's tests of this slab with Cl, CO and an adatom, a finer k-mesh than the energies' moved an energy of adsorption by up to 0.03 eV (1.5%), a wider cell (where the site was the same) by 0.02 eV (1.1%), and more held layers by 0.04 eV (2.2%), where the percentages are of those energies' mean size. The film is taken to be this form of the crystal, though it may grow in another, or be amorphous.", "method": "Plane-wave PAW DFT in our DFT code. rev-vdW-DF2 made the structures and vibrations, from starts that learned potentials proposed, and r²SCAN+rVV10, optB88-vdW and RPBE are single points on those structures. optB88-vdW is close kin to rev-vdW-DF2, so their agreement shows little. RPBE has no dispersion, so it binds large fragments too weakly, to the slab and to each other. A star marks what is adsorbed. Energies are electronic, with no zero-point energy unless they say so. PET-MAD ran with D3 dispersion. The slab is Ru32Si32, with its lowest 32 atoms held, in a cell of 0.97 nm² by 25 Å, with a dipole correction. Its k-mesh is 2×2 shifted for structures and 3×3 for energies, which are extrapolated from a Gaussian smearing of 0.2 eV. Each energy had a search for lower electronic states. rev-vdW-DF2's also tested for a magnet, and the other methods have spin only where it found one. In a bond or a structure the slab's atoms are marked (s) and the layer's (l), and z is from the slab's highest atom under the layer alone. Atoms count as bonded within 1.22 times the sum of their covalent radii plus 0.1 Å, and hollows of different stacking aren't told apart. Wavenumbers are with the slab held still, so by the reduced mass the stretch of a bond to one of its atoms is too low, by up to about half where that atom is much the lighter. The layer is held still too, so the stretch of a heavy atom's bond to one of its light atoms can be several times too low. The layer serves as the surface. Its atoms stay near their places in the lowest arrangement found in which all touch the slab, and none of the slab's moves by over about 1.8 Å. Each energy is taken against that layer alone. Whatever the equation names is added to the whole layer. Whether such a layer would form, or last at a process's temperature, isn't tested here.", "the_layer_alone_in_rev-vdW-DF2": {"copies_by_their_bonds": {"P to 2 Ru and 1 Si": 6}, "contacts_of_bonding_length_between_copies": {"P–P": 3}}, "known_errors": ["Against 9 binding energies of H, O and small molecules on Ru, Rh and Ir, derived from measurements, the mean absolute error was 0.33 eV (29% of the mean size) in rev-vdW-DF2, 0.49 (43%) in r²SCAN+rVV10, 0.33 (29%) in optB88-vdW and 0.29 (25%) in RPBE. In rev-vdW-DF2, all of them were too strong. RPBE's error is mostly that of NH₃ and two alkanes, which it binds too weakly or not at all. In rev-vdW-DF2, 7 differences between them of over 0.2 eV (0.61 on average) were 25% off, and 100% had the right sign. So rev-vdW-DF2 missed our pass mark (0.2 eV and 25%, with differences under 50% off and 85% right in sign). Trends between faces are barely tested. No measured case had a halogen, a precursor or a large ligand, or was on Mo or a compound.", "That check is of clean faces. Among spectators only two values were checked, water's binding among O on Ru and CO's barrier to burning among O on Rh (with 0.44 of a layer, against the measured 0.5), and the mean absolute error was 0.18 eV (20% of the mean size) in rev-vdW-DF2, 0.33 (37%) in r²SCAN+rVV10, 0.18 (21%) in optB88-vdW and 0.27 (30%) in RPBE. These are too few for a pass.", "A lower arrangement may exist. A fragment that is no step's reactant has seldom had such a start.", "Of 161 random states and tops on covered faces, a search twice as long from another seed found one lower by over 0.1 eV for 29 (18%), by 1.12 eV at most, and only a higher one for 25. It found one for 1 of the 2 that had none.", "In 14 random cases with no spin in the narrower cells, VASP's r²SCAN+rVV10 gave the saddles' heights over their two ends within 0.008 eV of this program's on average (1.0% of their mean size), and 0.04 eV at worst."], "search": "The learned potential PET-MAD relaxed 40 starts, and then 16 changes to the lowest. The starts brought the free molecule down onto the layer, so a lower form may lie behind a barrier. Another learned potential relaxed the lowest again, with more starts. DFT relaxed 5 of the proposed structures.", "reaction": "H2(g) → H2*", "its_energy_eV": {"covered": {"rev-vdW-DF2": -0.09, "r²SCAN+rVV10": -0.09, "optB88-vdW": -0.1, "RPBE": 0.04, "range": "0.14 eV, of values near zero (0.01 eV without RPBE)", "signs": "differ, but only by RPBE's"}, "clean": {"rev-vdW-DF2": -0.35, "r²SCAN+rVV10": -0.48, "optB88-vdW": -0.26, "RPBE": -0.13}}, "rise_from_the_clean_face_eV": {"rev-vdW-DF2": 0.26, "r²SCAN+rVV10": 0.4, "optB88-vdW": 0.16, "RPBE": 0.17, "range": "0.24 eV, 97% of their mean size (0.24 eV without RPBE)", "signs": "agree"}, "in_rev-vdW-DF2": {"bonded": "no bond to the slab", "bonded_on_the_clean_face": "H to 1 Ru (×2)", "bonds_to_the_slab_Å": "none, and the nearest contact is 3.07 Å", "own_bonds_Å": {"H1–H2": 0.75}, "bader_charge_e": -0.01, "bader_charges_e": {"H1": -0.01, "H2": -0.01}, "work_function_eV": {"the_layer_alone": 5.25, "with_it": 5.25}, "wavenumbers_cm-1": "56 104 122 164 213 4239", "structure_Å": "H1 0.00 0.00 3.50; H2 0.62 -0.43 3.50"}, "notes": ["H2* is bound differently on the clean face (H to 1 Ru (×2)), so the two faces' values are of unlike states."], "run_times": ["a search for a fragment's layers with the learned potential PET-MAD (84 atoms): 1,433 s on 16 vCPUs (AMD EPYC).", "anneals by molecular dynamics, and relaxations with a learned potential, and not DFT (70 atoms): 105 s on one shared H100.", "relaxations with a learned potential, and not DFT, 2 runs (70 to 72 atoms): 1 to 7 s each on one shared H100.", "rev-vdW-DF2 relaxation of a slab in our DFT code, 9 runs (70 to 72 atoms): 43 to 384 s each on 16 vCPUs (AMD EPYC, Intel Xeon).", "rev-vdW-DF2 single point on a slab in our DFT code, with a search for lower electronic states, 4 runs (70 to 72 atoms): 13 to 330 s each on 16 vCPUs (AMD EPYC, Intel Xeon).", "a search for a fragment's poses with the learned potential PET-MAD (72 atoms): 97 s on 16 vCPUs (AMD EPYC).", "r²SCAN+rVV10 single point on a slab in our DFT code, with a search for lower electronic states, 2 runs (70 to 72 atoms): 130 to 259 s each on 16 vCPUs (Intel Xeon).", "optB88-vdW single point on a slab in our DFT code, with a search for lower electronic states, 2 runs (70 to 72 atoms): 33 to 41 s each on 16 vCPUs (Intel Xeon).", "RPBE single point on a slab in our DFT code, with a search for lower electronic states, 2 runs (70 to 72 atoms): 27 to 51 s each on 16 vCPUs (Intel Xeon).", "rev-vdW-DF2 force constants of an adsorbate by finite differences in our DFT code (72 atoms): 105 s on 16 vCPUs (AMD EPYC)."]}